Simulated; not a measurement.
{"formula": "SnTe", "space_group": "Cmcm", "property": "optical response and colour of a metal", "method": {"name": "r²SCAN+rVV10", "program": "dft", "known_error": "In our tests on 21 metals, its reflectance near 633 nm missed the measured one by 4 percentage points in the median, but by 19 to 28 in copper, TiN and AuAl₂, and in an earlier test by 38 in VN."}, "notes": ["The spectrum is that of independent particles, without local fields or spin–orbit coupling. The free electrons' damping isn't calculated, but taken as 0.1 eV. The transitions between bands are smeared by 0.1 eV, and their lifetimes, which would smooth peaks and dips, are left out.", "A reflectance is a flat surface's at normal incidence, and the colour is that of its mirror reflection in daylight. They and ε are means over polarisations. The film is free-standing and has that mean ε, and the sunlight is AM1.5G. The sphere is far smaller than the wavelength, and a value for a range is a mean over photon energy.", "Local fields would change ε most for light polarised perpendicular to its layers."], "caution": "Some of these results are doubtful; see the notes after them.", "structure": {"cell": {"a": 4.505, "b": 12.434, "c": 4.523}, "sites": [["Sn", "4c", 0, 0.1296, 0.25], ["Te", "4c", 0, 0.3634, 0.25]], "relaxed_in": "r²SCAN+rVV10", "starting_structure": "a calculated one from the Alexandria database"}, "values": {"unscreened_plasma_energy_of_free_electrons_eV": null, "polarisation_of_plasmon_and_onset": "none, as they are those of the mean ε", "lowest_plasmon_eV": null, "interband_onset_eV": 0.73, "reflectance_percent": {"450 nm": 68, "550 nm": 65, "633 nm": 64, "650 nm": 63}, "permittivity_at_633_nm": {"ε1": -8.0, "ε2": 38}, "interband_ε2": {"0.5 eV": 0.0, "0.75 eV": 1.3, "1 eV": 17, "1.25 eV": 36, "1.5 eV": 64, "2 eV": 36, "3 eV": 15, "5 eV": 5.3}, "plasmonic_quality_−ε1/ε2_at_633_nm": 0.21, "colour_CIELAB": {"L*": 84, "a*": 0, "b*": -2, "C*": 2}, "sunlight_absorbed_by_an_opaque_piece_percent": 38, "daylight_through_a_10_nm_film_percent": 15, "width_of_hyperbolic_range_eV": 0.0, "absorption_of_a_small_sphere_in_water_um2_per_um3": {"400 to 700 nm": 7.4, "700 to 1350 nm": 1.4}, "mean_interband_ε2_from_800_to_2500_nm": 23}, "ground_state": {"method": "r²SCAN+rVV10", "program": "dft", "energy_above_hull_meV_per_atom": 26, "magnetic_order": "none"}, "notes_on_the_results": {"notes": ["In this method it is a semimetal, whose few free carriers depend on how the Fermi level is smeared. Their plasma energy comes out about 0.2 eV (0.1 along a, 0.2 along b and 0.2 along c), which is too rough to count as a value, and the plasmon gets none either.", "Up to 8 eV, the mean ε₂ of the transitions between bands has local peaks of 67 at 1.6 eV and 5.1 at 6.4 eV. It first reaches 1 at 0.73 eV.", "At 633 nm, by axis, ε is −21 + 53i along a, 18 + 8.5i along b and −22 + 53i along c. Depending on the polarisation, it reflects 74% along a, 42% along b and 75% along c, a contrast of 33 points.", "Between 0.5 and 5 eV, a small sphere of it in water absorbs with its most prominent peak at 4.93 eV, where its cross-section for each volume is 126 μm² per μm³ and ε is −3.2 + 2.9i for the polarisation that absorbs most. The sphere's plasmon needs ε₁ near −3.5 and a small ε₂.", "From 1.67 eV to 4.12 eV, ε₁ is negative for one polarisation and positive for another, and that is the widest of several such stretches. But to count as hyperbolic it has to be larger in size than ε₂ in both, and no such range is 0.05 eV wide. Within that stretch it comes nearest at 2.49 eV, where ε is −20 + 26i along a, 22 + 28i along b and −19 + 25i along c.", "The remaining notes are on the crystal's structure and ground state.", "The crystal lies 26 meV per atom above another structure of this formula, a measured one (COD 4031692) in space group Fm-3m.", "The ground state's bands, in r²SCAN+rVV10, touch or overlap only slightly, and that functional can close a real gap."]}, "run_times": {"this_property": ["r²SCAN+rVV10 single point with independent-particle optics (4 atoms, 270 k-points, 135-point k-mesh for the optics, 65 bands, k·p interpolation between the k-points): 24 s on 4 vCPUs (AMD EPYC)."]}}